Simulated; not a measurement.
{"formula": "SrFeO3", "space_group": "C222_1", "property": "band gap", "method": {"name": "HSE06, without phonons or spin–orbit coupling", "program": "dft", "known_error": "In our tests on 44 magnetic insulators of 3d metals, HSE06 missed the measured gap, mostly an edge of absorption, by 0.7 eV on average, and was usually too wide."}, "notes": ["HSE06's band edges were sought on its k-mesh, at points where the ground state's bands lie at or near their edges, and where its own levels pointed to a narrower gap. So a place that symmetry doesn't fix is usually taken from those bands, and is only rough.", "HSE06 can hold up moments and open a false gap in a compound that is really a metal, as many with one d electron or a mixed valence are.", "Coordinates of k are in the reciprocal axes of the conventional cell.", "The remaining notes are on the crystal's structure and ground state.", "r²SCAN+U can choose the wrong magnetic order, or give one to a crystal that really has none."], "structure": {"cell": {"a": 5.483, "b": 9.486, "c": 9.289}, "sites": [["Sr", "4a", 0.0202, 0, 0], ["Sr", "4b", 0, 0.3346, 0.25], ["Fe", "8c", 0.0145, 0.3344, 0.8877], ["O", "4a", 0.5465, 0, 0], ["O", "4b", 0, 0.8182, 0.25], ["O", "8c", 0.2235, 0.247, 0.4798], ["O", "8c", 0.2315, 0.4134, 0.7222]], "relaxed_in": "r²SCAN+U (U = 2.5 eV on Fe)", "starting_structure": "a guess, made by putting other elements into another crystal's structure, and relaxing or resizing it with learned potentials"}, "values": {"band_gap_eV": 1.01, "gap_type": "indirect, but nearly direct", "valence_top_at": "near k = (0.19, 1, 0.49)", "conduction_bottom_at": "zone-boundary point k = (0, 1, 0.5)", "least_direct_gap_eV": 1.04, "least_direct_gap_at": "zone-boundary point k = (0, 1, 0.5)", "sizes_of_the_largest_moments_within_atomic_spheres_μB": {"Fe": 3.31, "O": 0.14}}, "measured": ["Measured on SrFeO3 (Pm-3m): band gap 0.0 eV (film, ellipsometry).", "Measured on SrFeO3 (cubic perovskite, Pm-3m): ordered moment 2.7 μB (for Fe, 77 K, stoichiometric, helical order).", "Measured on SrFeO3 (Pm-3m): ordered moment 0.3 μB (for O, approximate value, neutron diffraction).", "Measured on SrFeO3 (Pm-3m): ordered moment 2.96 μB (for Fe, at 2 K, by neutron diffraction, on a single crystal)."], "ground_state": {"method": "r²SCAN+U", "program": "dft", "energy_above_hull_meV_per_atom": 47, "band_gap_eV": 0.16, "magnetic_order": "antiferromagnetic"}, "notes_on_the_results": {"notes": ["At their nearest, the two edges' k-points lie 0.22 Å⁻¹ apart.", "The remaining notes are on the crystal's structure and ground state.", "The crystal lies 47 meV per atom above another structure of this formula, one from the Materials Project in space group Pm-3m."]}, "run_times": {"this_property": ["HSE06 single point with band energies, 2 runs (20 atoms, 32 k-points, spin-polarised): 65 s (bands at 3 k-points) and 78 s (bands at 4 k-points) on 16 vCPUs (AMD EPYC)."]}}